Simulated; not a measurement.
{"formula": "Ti4Pd3Au2", "space_group": "C2/m", "property": "Bader charges", "method": {"name": "r²SCAN, with Bader's analysis of the density", "program": "our DFT code", "known_error": "In our tests on over 100 crystals, our DFT code's and VASP's mean charges of an element differed by 0.01 e in the median, and by about 0.3 e at most, in perchlorates, where our DFT code's match a calculation with all the electrons."}, "notes": ["Sites are numbered by element in the order of the structure's list, and are given only where an element's atoms differ by 0.05 e or more.", "A Bader charge is not an oxidation state: in a salt it's usually smaller, and in an alloy it also counts how the atoms share the space.", "Our own script averages the atoms' charges, and gives any maximum of the density on a bond between two like atoms of a non-metal or metalloid to those atoms.", "Electrons between the atoms, as in an electride, count as an atom's unless the density has a maximum there.", "The values leave out spin–orbit coupling.", "The remaining notes are on the crystal's structure and ground state.", "r²SCAN can give a metal moments that are too large, or that the real one lacks, and can choose the wrong order."], "values": {"mean_charges_e": {"Ti": 1.33, "Pd": -0.9, "Au": -1.3}, "charges_of_unlike_sites_e": {"Pd1": -1.01, "Pd2": -0.85}, "mean_basin_volumes_Å3": {"Ti": 10.7, "Pd": 18.8, "Au": 21.9}}, "structure": {"cell": {"a": 8.882, "b": 4.034, "c": 8.394, "beta": 107.64}, "sites": [["Ti", "4i", 0.0186, 0, 0.3426], ["Ti", "4i", 0.3382, 0, 0.118], ["Pd", "2a", 0, 0, 0], ["Pd", "4i", 0.3379, 0, 0.4423], ["Au", "4i", 0.3265, 0, 0.7852]], "relaxed_in": "r²SCAN", "starting_structure": "a calculated one from the Alexandria database"}, "ground_state": {"method": "r²SCAN", "program": "our DFT code", "energy_above_hull_meV_per_atom": 49, "magnetic_order": "antiferromagnetic"}, "repeats": [{"of": "Bader's analysis", "report": ["The program critic2 divided VASP's r²SCAN density of our DFT code's structure among the atoms by Bader's method.", "Bader charges, in e, as each element's mean: Ti +1.29, Pd −0.88 and Au −1.27.", "Where an element's atoms differ, their charges by site are: Pd1 −0.99 and Pd2 −0.83."]}], "run_times": {"this_property": ["Our DFT code, r²SCAN single point with Bader charges (18 atoms, 405 k-points, spin-polarised): 3.8 min on 16 vCPUs (Intel Xeon)."]}}